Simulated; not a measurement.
{"material": "amorphous In₄₅Sn₃₇Ga₁₈ oxide", "family": "amorphous oxide semiconductors", "design": {"base": "In", "second": "Sn", "second_percent": 37, "third": "Ga", "third_percent": 18, "fourth": null, "fourth_percent": 0}, "nominal_atomic_percent": {"Ga": 6.7, "In": 16.76, "O": 62.76, "Sn": 13.78}, "method": "One cell of this glass, which learned potentials quenched from the melt and DFT then relaxed. One cell's values scatter about the glass's. Springs kept the hot anions from pairing. So fast a quench leaves more disorder than a real glass has, and the composition may really crystallise or unmix. VASP then calculated the cells in r²SCAN+rVV10 at one k-point, without spin. A cell counts as relaxed if no force is over 0.15 eV/Å. A learned potential proposes how the ions follow a strain or a field, and directions in which it slides are pinned. That can leave one cell's modulus a fifth too high. The moduli are Voigt's averages, an upper bound. Neighbours are counted within 1.32 times the cation's usual distance to its three nearest anions, and their means are over the cations. The mean bond length averages each kind of bond's median. The formation energy is from the elements' crystals and molecules, whose runs had their own cutoff and k-meshes, with no correction. The electrons' responses are plain r²SCAN's. ε∞ is from our DFT code, by perturbation theory on a 3×3×3 mesh, with the cells as VASP had relaxed them. The ions' part of κ is VASP's, with Born charges from a finite field at one k-point. The spectrum is VASP's, of independent electrons on a 3×3×3 mesh, with the empty bands raised by HSE06's shift. Tauc's line is fitted where α is 30,000 to 200,000 per cm, and no gap is given where it ends well below the cells' lowest transitions. The index is at 633 nm, from our DFT code's ε∞, with that spectrum's dispersion.", "check_against_measurements": {"summary": "Against measurements on dense films and bulk glasses of oxides and oxynitrides, this method's mean error, and its root-mean-square error in a change, were: density 1% low and 5% (45 cases); Young's modulus 18% low and 21% (29 cases); index 1% high and 3% (34 cases); dielectric constant κ 3% low and 37% (76 cases); Tauc gap 13% low and 23% (31 cases, and 1 with no value). Over amorphous materials of all sorts, they were 1% high and 2% for 50 bond lengths, and 1% high and 13% for 53 coordination numbers. No formation energy or thermal conductivity was compared. Those cases had ε∞ from VASP's finite field at one k-point, so the index and κ with our DFT code's ε∞ haven't been compared with measurements.", "properties": {"density": {"bar": "met", "least_change_taken_as_resolved": "12%"}, "Young's modulus": {"bar": "missed, with an error in a change of 21% (23% among films), against a bar of 11% and 64% for predicting no change", "least_change_taken_as_resolved": "26%"}, "refractive index": {"bar": "missed, with an error in a change of 4.1% among films, against a bar of 3.5% and 19% for predicting no change", "least_change_taken_as_resolved": "7%"}, "dielectric constant κ": {"bar": "missed, with an error in a change of 37% (45% among films), against a bar of 15% and 90% for predicting no change", "least_change_taken_as_resolved": "57%"}, "mean bond length": {"bar": "missed, with an error in a change of 2.7% among films, against a bar of 2% and 22% for predicting no change", "least_change_taken_as_resolved": "4%"}, "mean coordination number": {"bar": "missed, with an error in a change of 13% (15% among films), against a bar of 10% and 69% for predicting no change", "least_change_taken_as_resolved": "17%"}}}, "atoms_in_the_cell": {"Ga": 7, "In": 17, "O": 64, "Sn": 14}, "density_g_per_cm3": 6.575, "youngs_modulus_gpa": 128.817, "mean_coordination": 5.658, "mean_bond_length_angstrom": 2.085, "formation_energy_ev_per_atom": -1.816, "static_dielectric_constant": 15.261, "refractive_index": 2.142, "bulk_modulus_gpa": 112.658, "shear_modulus_gpa": 49.188, "electronic_dielectric_constant": 4.326, "hse06_gap_between_levels_at_gamma_ev": 2.191, "failures": [], "structure_from_the_learned_potential": {"cubic_cell_side_angstrom": 10.926, "positions_angstrom": {"Ga": [[7.064, 10.453, 4.378], [5.986, 4.805, 9.251], [10.154, 8.307, 9.986], [9.12, 5.355, 10.459], [9.35, 0.136, 10.608], [1.393, 1.161, 2.906], [1.885, 3.415, 4.947]], "In": [[9.144, 4.618, 4.567], [4.67, 6.904, 7.393], [9.256, 8.296, 2.096], [0.973, 6.014, 2.894], [4.11, 1.388, 5.172], [8.346, 6.37, 7.22], [3.886, 0.688, 0.556], [1.067, 10.011, 5.657], [1.065, 7.131, 7.007], [0.003, 4.223, 7.225], [6.285, 3.553, 6.315], [4.024, 5.295, 3.81], [0.969, 2.8, 10.811], [6.202, 0.789, 8.461], [3.136, 3.653, 8.193], [6.955, 10.837, 1.42], [3.577, 9.553, 8.619]], "O": [[6.006, 0.98, 3.831], [5.191, 3.53, 4.419], [4.521, 3.888, 9.841], [8.306, 10.872, 5.666], [8.786, 2.473, 3.87], [4.508, 8.932, 6.81], [0.103, 0.923, 10.446], [2.653, 2.21, 3.763], [0.393, 7.178, 9.118], [1.738, 5.156, 7.538], [9.817, 3.737, 0.079], [0.223, 0.431, 4.21], [8.729, 7.877, 8.686], [0.076, 3.169, 5.364], [8.128, 1.146, 9.35], [7.801, 7.995, 6.012], [10.211, 4.77, 2.837], [6.754, 3.31, 8.447], [1.878, 10.296, 7.711], [6.482, 7.537, 0.677], [10.097, 5.797, 6.132], [10.037, 10.021, 9.004], [2.888, 7.399, 8.382], [2.871, 2.699, 6.335], [5.043, 8.572, 9.766], [3.054, 10.557, 4.837], [2.038, 5.233, 4.688], [3.936, 6.35, 0.11], [10.524, 0.446, 6.831], [10.546, 8.666, 6.488], [5.789, 1.645, 1.126], [8.021, 9.824, 2.914], [5.825, 9.072, 4.313], [7.26, 5.002, 10.705], [1.129, 6.968, 0.974], [0.207, 8.081, 3.102], [7.333, 5.316, 5.495], [2.105, 2.06, 9.095], [5.536, 6.536, 2.96], [4.73, 6.786, 5.259], [7.652, 3.992, 2.373], [2.892, 2.446, 0.84], [0.408, 2.378, 1.946], [9.159, 4.912, 8.622], [5.228, 4.315, 1.769], [2.666, 8.813, 10.837], [8.566, 2.884, 6.517], [2.677, 4.971, 2.268], [8.702, 1.184, 1.183], [2.028, 8.104, 5.432], [4.456, 0.387, 9.462], [9.242, 7.018, 0.238], [10.531, 9.343, 0.665], [7.971, 9.711, 10.882], [5.61, 1.573, 6.631], [5.027, 10.021, 1.339], [3.255, 8.202, 2.688], [10.629, 2.636, 8.483], [1.919, 4.678, 10.297], [2.116, 10.816, 1.796], [6.481, 6.523, 8.513], [8.108, 6.744, 3.047], [4.844, 4.785, 7.401], [7.097, 9.821, 8.123]], "Sn": [[6.708, 7.212, 4.511], [4.486, 8.167, 0.883], [3.851, 8.716, 4.817], [0.683, 0.713, 8.543], [2.081, 6.74, 10.15], [8.672, 2.87, 8.606], [9.438, 2.931, 1.95], [3.567, 4.328, 0.621], [9.719, 1.489, 5.326], [6.078, 2.733, 2.753], [1.461, 8.906, 1.644], [8.923, 9.57, 7.221], [6.988, 8.364, 9.671], [6.808, 5.752, 1.613]]}}, "structure_relaxed_by_dft": {"cubic_cell_side_angstrom": 10.898, "positions_angstrom": {"Ga": [[7.045, 10.42, 4.385], [5.96, 4.788, 9.221], [10.128, 8.291, 9.963], [9.103, 5.356, 10.427], [9.337, 0.121, 10.603], [1.396, 1.175, 2.891], [1.876, 3.423, 4.93]], "In": [[9.114, 4.676, 4.498], [4.651, 6.875, 7.367], [9.236, 8.268, 2.11], [0.987, 6.022, 2.899], [4.104, 1.39, 5.15], [8.322, 6.36, 7.195], [3.874, 0.688, 0.544], [1.05, 9.989, 5.625], [1.057, 7.099, 6.973], [10.878, 4.206, 7.187], [6.307, 3.522, 6.306], [4.019, 5.277, 3.813], [0.969, 2.781, 10.767], [6.204, 0.801, 8.451], [3.129, 3.63, 8.163], [6.931, 10.8, 1.435], [3.569, 9.528, 8.592]], "O": [[5.993, 0.973, 3.816], [5.198, 3.524, 4.413], [4.493, 3.874, 9.819], [8.288, 10.857, 5.666], [8.738, 2.494, 3.868], [4.502, 8.91, 6.782], [0.13, 0.894, 10.436], [2.665, 2.229, 3.737], [0.381, 7.148, 9.093], [1.726, 5.128, 7.523], [9.739, 3.684, 0.029], [0.205, 0.449, 4.184], [8.705, 7.847, 8.675], [0.062, 3.177, 5.324], [8.127, 1.128, 9.356], [7.776, 7.992, 5.992], [10.202, 4.77, 2.781], [6.749, 3.28, 8.453], [1.868, 10.246, 7.689], [6.471, 7.52, 0.672], [10.07, 5.803, 6.095], [10.019, 9.995, 8.967], [2.874, 7.37, 8.351], [2.853, 2.677, 6.316], [5.019, 8.539, 9.743], [3.035, 10.541, 4.807], [2.028, 5.25, 4.697], [3.924, 6.328, 0.109], [10.525, 0.465, 6.802], [10.509, 8.636, 6.455], [5.776, 1.644, 1.117], [8.005, 9.773, 2.922], [5.798, 9.046, 4.286], [7.24, 4.997, 10.664], [1.113, 6.957, 0.971], [0.213, 8.086, 3.115], [7.312, 5.306, 5.483], [2.131, 2.02, 9.07], [5.514, 6.536, 2.933], [4.72, 6.762, 5.244], [7.642, 3.996, 2.353], [2.878, 2.436, 0.856], [0.401, 2.385, 1.926], [9.145, 4.916, 8.59], [5.221, 4.303, 1.757], [2.65, 8.791, 10.806], [8.561, 2.864, 6.558], [2.673, 4.965, 2.273], [8.677, 1.168, 1.206], [2.017, 8.08, 5.404], [4.466, 0.371, 9.446], [9.218, 7.002, 0.269], [10.496, 9.331, 0.666], [7.943, 9.678, 10.866], [5.6, 1.56, 6.613], [5.007, 9.993, 1.344], [3.235, 8.172, 2.686], [10.627, 2.629, 8.478], [1.894, 4.665, 10.29], [2.118, 10.794, 1.789], [6.463, 6.511, 8.483], [8.1, 6.701, 3.067], [4.847, 4.753, 7.378], [7.079, 9.801, 8.109]], "Sn": [[6.682, 7.198, 4.5], [4.472, 8.138, 0.892], [3.832, 8.7, 4.797], [0.685, 0.701, 8.522], [2.07, 6.718, 10.119], [8.673, 2.873, 8.673], [9.41, 2.92, 1.939], [3.551, 4.312, 0.629], [9.684, 1.508, 5.32], [6.074, 2.728, 2.742], [1.452, 8.897, 1.638], [8.897, 9.544, 7.2], [6.964, 8.342, 9.644], [6.791, 5.741, 1.599]]}}, "run_times": ["r²SCAN response to a field in our DFT code, 4 runs (102 atoms): 28 to 31 s each on one H100."]}